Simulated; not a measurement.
{"formula": "Y2Fe2Si2C", "space_group": "C2/m", "property": "magnetic ground state among collinear orders", "method": {"name": "r²SCAN", "program": "dft", "known_error": "On metals of V to Ni other than oxides and halides in our tests, it told rightly whether a magnet has a net moment or is an antiferromagnet in 82 of 96, made strong magnets' net moments 14% too large on average, and gave moments to 13 of 22 that have no magnetic order."}, "notes": ["The moments are spins alone, and a site's is that within a sphere whose radius is about 0.4 of its atom's shortest bond.", "r²SCAN can give a metal moments that are too large, or that the real one lacks, and can choose the wrong order."], "caution": "Some of these results are doubtful; see the notes after them.", "values": {"magnetic_order": "antiferromagnetic", "kind_of_order_is_decided_in_this_method": true, "net_moment_μB_per_formula_unit": 0.0, "site_moments_μB": {"Fe": [1.48, -1.48]}, "list_of_orders": [{"order": "the ground state's order (spins opposed in half of the Fe–Fe pairs at 2.93 Å, all at 3.59 Å and none at 5.09 Å)", "energy_meV_per_magnetic_atom": -84}, {"order": "spins opposed in half of the Fe–Fe pairs at 2.93 Å, all at 3.59 Å and all at 5.09 Å", "energy_meV_per_magnetic_atom": -64}, {"order": "spins opposed in all of the Fe–Fe pairs at 2.93 Å, all at 3.59 Å and none at 5.09 Å", "energy_meV_per_magnetic_atom": -54}, {"order": "spins opposed in all of the Fe–Fe pairs at 2.93 Å, all at 3.59 Å and all at 5.09 Å", "energy_meV_per_magnetic_atom": -49}, {"order": "no moments", "energy_meV_per_magnetic_atom": 0}]}, "structure": {"cell": {"a": 10.712, "b": 3.938, "c": 6.811, "beta": 130.12}, "sites": [["Y", "4i", 0.4413, 0, 0.7069], ["Fe", "4i", 0.2007, 0, 0.0979], ["Si", "4i", 0.1595, 0, 0.7143], ["C", "2a", 0, 0, 0]], "relaxed_in": "r²SCAN", "starting_structure": "a calculated one from the Materials Project"}, "measured": ["Measurements find no magnetic order, down to 2 K, by specific heat and Mössbauer spectroscopy (Susilo et al., Journal of Alloys and Compounds, 2019)."], "ground_state": {"method": "r²SCAN", "program": "dft", "energy_above_hull_meV_per_atom": 0}, "notes_on_the_results": {"notes": ["By their coarse meshes of k-points, the list's energies can be several meV off.", "Spins are opposed in half of the Fe–Fe pairs at 2.93 Å and in all at 3.59 Å. The spins form alternating (112) layers, 1.9 Å apart.", "This is the lowest state found from 27 collinear starts. The list's distances and energies, per Fe, are from rougher runs with fewer k-points, on one structure close to the final one. With the two compared states relaxed and with the full k-points, this state lies 48 meV per Fe below the state without moments. The list leaves out further states, from −25 up.", "In its magnetic order, a distortion shifts atoms by up to 0.02 Å, which is averaged out in the structure that is given."]}}